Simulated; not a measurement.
{"formula": "SrHfO3", "space_group": "Pnma", "property": "band gap under pressure", "method": {"name": "r²SCAN, from cells of slightly less and more volume with the shape and atoms relaxed, at 0 K", "program": "dft", "known_error": "In our tests of r²SCAN on nine mostly stiff crystals without moments, the gap's dE/d ln V was on average 1.0 eV from the measured one and its dE/dP 7 meV per GPa, though a soft crystal's error per GPa can be many times that."}, "notes": ["The slopes leave out spin–orbit coupling, which can change them.", "The remaining notes are on the crystal's structure and ground state.", "The gap in r²SCAN is typically 20 to 30% too narrow, by our tests.", "With spin–orbit coupling a gap in r²SCAN is usually too narrow, so it needn't be nearer the real one than the gap without."], "caution": "Some of these results are doubtful; see the notes after them.", "structure": {"cell": {"a": 5.798, "b": 8.164, "c": 5.769}, "sites": [["Sr", "4c", 0.0264, 0.25, 0.4943], ["Hf", "4a", 0, 0, 0], ["O", "4c", 0.4848, 0.25, 0.5696], ["O", "8d", 0.2178, 0.5365, 0.7176]], "relaxed_in": "r²SCAN", "starting_structure": "a calculated one from the Materials Project"}, "values": {"gap_slope_with_pressure_meV_per_GPa": null, "gap_slope_with_log_volume_eV": null, "least_direct_gap_slope_with_log_volume_eV": -1.51, "hydrostatic_bulk_modulus_GPa": 167}, "ground_state": {"method": "r²SCAN", "program": "dft", "energy_above_hull_meV_per_atom": 0, "band_gap_eV": 4.78, "band_gap_with_spin_orbit_eV": 4.67, "magnetic_order": "none"}, "notes_on_the_results": {"notes": ["With 2% less and more volume (steps of 0.02 in ln V), and the shape and atoms relaxed, the pressure changes by +3.48 and −3.20 GPa, which is a bulk modulus of 167 GPa. Each 1% of volume changes a by 0.34%, b by 0.35% and c by 0.32%.", "The r²SCAN gap changes by +27 meV when squeezed and by −45 meV when stretched. Those make no single slope, as the top of the valence bands moves to another k-point when stretched. The squeezed side alone gives a dE/d ln V of −1.37 eV and the stretched side −2.26, and neither counts as a result.", "The least direct gap changes by +27 meV when squeezed and by −33 meV when stretched, so its dE/d ln V is −1.51 eV and its dE/dP is 9.0 meV per GPa."]}, "run_times": {"this_property": ["r²SCAN relaxation in a fixed cell, 6 runs (20 atoms, 150 k-points): from 16 s (3 steps) to 89 s (6 steps) on 16 vCPUs, summing to 3.9 min.", "r²SCAN single point with band energies, 3 runs (20 atoms, 36 k-points): from 5 s (bands at 48 k-points) to 12 s (bands at 47 k-points) on 16 vCPUs, summing to 24 s.", "Together these used 69 vCPU-minutes."]}}